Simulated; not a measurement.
{"property": "capture of carriers at a defect's level", "host": "Hf₀.₅Zr₀.₅O₂ in hafnia's polar orthorhombic form, with Hf and Zr in alternate (001) planes", "formula": "HfZrO4", "space_group": "Pc", "defect": "Mg on a site of Hf next to Mg on a site of Hf", "symbol": "Mg_Hf–Mg_Hf", "level": "(0/-1)", "method": "Every value is calculated by DFT, and not measured, in our plane-wave PAW DFT code. Each is under its method's name: the screened hybrid HSE06; DD-r²SCAN, which is r²SCAN with a share of 1/ε∞ = 0.205 of unscreened exact exchange; the middle-range hybrid HISS; or plain r²SCAN, whose gap is too narrow. The cell has 144 sites, on r²SCAN's lattice, with one mean-value k-point and smooth cutoffs centred on 510 eV (HSE06 and HISS) and 540 eV (DD-r²SCAN and r²SCAN). Each charge's start came from a search of many sites, shapes and spins in r²SCAN and HSE06, on an earlier build. HSE06 relaxed those starts. To find two states that a downhill path joins, one charge's structure is then given the other charge and relaxed. Each method relaxed both states at those spins, and followed each along the line through the minima, with closed shells kept unpolarised. Lower electronic states were searched for at both minima's structures, and not at the other points. The points take a looser SCF tolerance than the default, which moved a test's energy by under 0.2 meV. Where the carrier leaves its orbital on the defect, the difference of the two curves is extended as a straight line. Levels have Kumagai and Oba's correction (Phys. Rev. B 89, 195205), and count from that method's own band edges. The ions beyond the cell are added, as a second vibration that a point charge displaces, to the relaxation energies, Huang–Rhys factors, light, barriers and cross-sections. Cross-sections follow Alkauskas, Yan and Van de Walle (Phys. Rev. B 90, 075202), on each method's anharmonic curves. All take HSE06's electron–phonon coupling with the bands within 26 meV of the edge, uncorrected for the cell's charge, and a point charge's Sommerfeld factor at HSE06's harmonic mean mass. That analysis is by our own code. There is no spin–orbit coupling, dispersion term, vibrational entropy or narrowing of the gap by vibrations.", "lab_check": {"result": "This kind missed most of the marks that were set before it was compared with measurements. Only its levels passed. The figures are HSE06's, mostly for Si, Ge and GaN, and no gate oxide or silicon nitride was checked.", "levels": "Passed in HSE06 and DD-r²SCAN, and missed in the other two. 55 of 57 were found, and missed by 0.13 eV on average (10% of the gap), and by up to 0.67. DD-r²SCAN's missed by 0.13, HISS's by 0.18 and r²SCAN's by 0.28. Differences within a host missed by 0.14 eV, which is 90% of their mean size, though those over 0.2 eV had the right sign in 93% of pairs. The only three in oxides (Ga₂O₃ and ZnO) were all about 0.4 eV too shallow (34 to 71% of their depth). HSE06's gaps of GaN and AlN are 8% too narrow, and the other hybrids' 5 to 16% too wide. Oxides' gaps may be further off.", "relaxation_energies": "Missed. 20 were too large by 0.17 eV on average (53% of the measured mean), as an offset and not a factor, and the other hybrids' were larger still. In GaN about 0.07 eV of that comes from how the measured ones are defined. Changes within a host were good to 28%, and those over 0.1 eV had the right sign in 96% of pairs. Ten phonon energies were 37% too low, largely as they leave out the ions beyond the cell.", "light": "Missed. All 16 energies were too low, by 0.45 eV on average (17%; DD-r²SCAN's missed by 12% and HISS's by 11%) and by up to 1.3 in ZnO, though changes over 0.2 eV within a host all had the right sign. Ten widths in GaN were within 11% on average, but their order was unreliable.", "cross_sections": "Missed badly. 30 of 44 got a value. The 16 that release under three times their relaxation energy were off by a median factor of 10, and by up to 10⁵. The other 14 were off by a median factor of about 6,000, and by up to 10¹⁰ or more, nearly all too low, as were all 7 at attractive centres.", "barriers": "Missed. The cross-sections' own had a value for only 11, which missed by 0.02 eV on average, or as much as their size. Of the 16 classical barriers on the curves, 8 were under 0.1 eV, and the rest were 0.12 to 2.3 eV. So a high barrier or a small cross-section here doesn't show that the real capture is slow."}, "known_error": "A random sample, of 69 levels of 25 defects, was repeated in HSE06 in a cell about twice as large, at one k-point. In gaps over 2 eV the levels moved by 0.3% of the gap on average, the relaxation energies by 1.5% of their mean and the barriers by 5% of theirs. In narrower gaps those were 1.3%, 7% and 27%, the last mostly in a few cases. Cross-sections typically moved under twofold, but at worst by over 10⁵ (in Ge). By the later, fuller set of those repeats, about one in nine distances between the minima, and one in seven Huang–Rhys factors, moved by 10% or more. Searching 26 crossings in all coordinates changed their barriers by about 20% of their mean, and lowered 5 by over 0.1 eV. In a small cell, VASP's HSE06 repeated 172 sums of the two relaxation energies to 0.3% of their mean in the wider gaps, and to 0.5% in the narrower. In one more it ended in another electronic state, and was 55% higher. A barrier that rests on an extended curve is rough. Searching 61 defects again, with three times the random moves, found a lower state at 7 of their 183 stable charges (4%).", "definitions": "Q is the mass-weighted distance along the straight line from the higher charge's minimum (x = 0) to the lower's (x = 1). A charge's relaxation energy is its energy at the other's structure above its own minimum. Its phonon energy is from the cell's curvature along Q about that minimum, and its Huang–Rhys factor counts the phonons in its relaxation. A barrier on the curves is the least classical energy at which the two states meet, with the carrier at its band's edge. Tunnelling or a crossing off the line can make a real activation energy far lower, and a repulsive centre's field adds to it. Marcus's is (released − λ)²/4λ, for the mean relaxation energy λ, where the two are within twofold. A capture is inverted if it releases more than the final charge's relaxation energy. Light's energies are vertical ones, between the level and that band's edge. They're given where they lie in the gap and both charges keep the carrier on the defect, and don't show that it glows. A width is at half height, for a Gaussian. It takes one vibration along the line for all those in the cell, and so is narrower than they would give wherever soft and stiff ones both take part. A cross-section is for direct capture by many phonons alone, into one final structure, and is the coefficient over √(3kT/m), with the density-of-states mass. It leaves out capture through excited or hydrogen-like states, other vibrations, Auger capture and light, so a real one can be far larger. The carrier is taken to be in its band, though many oxides trap holes by themselves. A host's atom between the sites, with an empty site beside it, has sometimes just swung aside by about 1 Å, with its bonds whole. A small v is a vacancy.", "notes_with_values_in_HSE06_unless_they_name_another_method": ["In this host HSE06 traps a hole with no defect, about 0.35 eV from its band's edge. So a defect binds one only by as much as its level is deeper than that.", "Some of these results are doubtful; see the notes after them."], "band_gap_eV": {"HSE06": 5.62, "DD-r²SCAN": 6.33, "HISS": 6.49, "r²SCAN": 4.47}, "level_above_valence_band_eV": {"HSE06": 1.68, "DD-r²SCAN": 1.84, "HISS": 2.25, "r²SCAN": 0.63}, "distance_between_the_minima_u½Å": {"HSE06": 3.47, "DD-r²SCAN": 3.62, "HISS": 3.83, "r²SCAN": 3.55}, "longest_move_of_an_atom_Å": {"HSE06": 0.51, "DD-r²SCAN": 0.55, "HISS": 0.6, "r²SCAN": 0.52}, "part_of_each_relaxation_energy_from_ions_beyond_the_cell_eV": 0.29, "states": [{"charge": 0, "net_spin_μB": 0, "structure_in_HSE06": "One O lies between the sites, with 1 O at 1.45 Å, 2 Zr at 2.13 to 2.20 Å and 1 Hf at 2.51 Å. One Mg lies on a 7-fold site of Hf, with 6 O at 2.01 to 2.35 Å. One Mg lies 0.47 Å from a 7-fold site of Hf, with 6 O at 1.97 to 2.42 Å. One O lies between the sites, with 1 O at 1.46 Å, 1 Mg at 1.97 Å and 1 Zr at 2.29 Å. A 3-fold site of O is empty, 4.09 Å from the O, 2.31 Å from the Mg and 2.36 Å from the Mg. A 3-fold site of O is empty, 1.19 Å from the O, 4.06 Å from the Mg and 2.46 Å from the Mg. The two empty sites are 2.97 Å apart.", "relaxation_energy_eV": {"HSE06": 2.44, "DD-r²SCAN": 2.5, "HISS": 3.25, "r²SCAN": 1.31}, "phonon_energy_meV": {"HSE06": 77, "DD-r²SCAN": 76, "HISS": 83, "r²SCAN": 70}, "Huang_Rhys_factor": {"HSE06": 31.0, "DD-r²SCAN": 33.0, "HISS": 39.0, "r²SCAN": 18.0}}, {"charge": -1, "net_spin_μB": 1, "structure_in_HSE06": "One Mg lies on a 7-fold site of Hf, with 6 O at 2.01 to 2.34 Å. One Mg lies 0.45 Å from a 7-fold site of Hf, with 6 O at 1.97 to 2.41 Å. One O lies between the sites, with 1 O at 1.46 Å, 1 Mg at 1.97 Å and 1 Zr at 2.29 Å. A 3-fold site of O is empty, 2.32 Å from the Mg, 2.36 Å from the Mg and 1.03 Å from the O. Of the host's other atoms, these have drawn together: O–Hf from 3.44 to 2.68 Å.", "relaxation_is_a_rough_one_from_an_extended_curve_in": "HSE06 and HISS", "relaxation_energy_eV": {"HSE06": 4.06, "DD-r²SCAN": 4.11, "HISS": 4.5, "r²SCAN": 3.68}, "phonon_energy_meV": {"HSE06": 37, "DD-r²SCAN": 35, "HISS": 33, "r²SCAN": 34}, "Huang_Rhys_factor": {"HSE06": 110.0, "DD-r²SCAN": 110.0, "HISS": 130.0, "r²SCAN": 100.0}}], "electron_capture": {"reaction": "Mg_Hf–Mg_Hf(0) + e⁻ → Mg_Hf–Mg_Hf(-1)", "centre": "neutral", "energy_released_eV": {"HSE06": 3.94, "DD-r²SCAN": 4.49, "HISS": 4.25, "r²SCAN": 3.84}, "barrier_rests_on_an_extended_curve_in": "HSE06, DD-r²SCAN, HISS and r²SCAN", "barrier_on_the_curves_eV": {"HSE06": 0.0, "DD-r²SCAN": "0.0 to 0.1, by where the extension begins", "HISS": 0.0, "r²SCAN": "0.0 to 0.1, by where the extension begins"}, "Marcus's_barrier_eV": {"HSE06": 0.04, "DD-r²SCAN": 0.11, "HISS": 0.01}, "emitted_light_eV": {"DD-r²SCAN": 0.38, "r²SCAN": 0.16}, "no_cross_section": "No usable electron–phonon coupling was obtained."}, "hole_capture": {"reaction": "Mg_Hf–Mg_Hf(-1) + h⁺ → Mg_Hf–Mg_Hf(0)", "centre": "attractive", "energy_released_eV": {"HSE06": 1.68, "DD-r²SCAN": 1.84, "HISS": 2.25, "r²SCAN": 0.63}, "barrier_rests_on_an_extended_curve_in": "r²SCAN", "Marcus's_barrier_eV": {"HSE06": 0.19, "DD-r²SCAN": 0.16, "HISS": 0.17}, "absorbed_light_that_frees_the_carrier_eV": {"DD-r²SCAN": 5.95, "r²SCAN": 4.31}, "no_cross_section": "No usable electron–phonon coupling was obtained."}, "agreement_between_methods": {"the_level_lies": {"in the gap's lower half": "HSE06, DD-r²SCAN, HISS and r²SCAN"}, "the_lower_barrier_on_the_curves_is": {"the electron's": "HSE06 and HISS"}, "the_electron's_capture_is": {"not inverted": "HSE06 and HISS", "inverted": "DD-r²SCAN and r²SCAN"}, "the_hole's_capture_is": {"not inverted": "HSE06, DD-r²SCAN, HISS and r²SCAN"}, "range_of_λ_among_the_hybrids_as_percent_of_its_mean": 18}, "atoms_in_HSE06": {"orbital_that_takes_the_carrier": "By Löwdin's projections at x = 0.4 and one k-point, which can make like atoms differ, it has 45% on O2 (mostly p) and 40% on O3 (mostly p), and 2% on the half of the atoms that is furthest from the defect.", "bonds_and_near_distances_that_change_most_Å_from_0_to_-1": ["O3–O2 1.446 → 2.188", "O2–Hf1 2.514 → 2.679", "O3–Hf2 2.253 → 2.096", "O3–Hf1 2.246 → 2.141", "Zr1–O13 2.130 → 2.231", "Zr2–O2 2.203 → 2.105"], "columns": "atom | place at x = 0, in Å from the defect's middle | move to x = 1, in Å | moments at x = 0 and 1, in μB | Bader charges likewise", "nearest_atoms": ["Mg1 | -2.37 -1.50 -0.42 | -0.02 0.01 0.00 | 0.00 0.00 | 1.77 1.77", "Mg2 | 0.29 1.69 -0.65 | 0.02 -0.02 0.03 | 0.00 0.01 | 1.76 1.76", "O1 | 0.50 -0.16 -1.30 | 0.00 -0.01 0.00 | 0.00 0.00 | -0.77 -0.77", "O2 | 1.18 0.18 2.40 | -0.27 0.15 -0.41 | 0.00 0.59 | -0.71 -0.97", "O3 | 2.02 0.14 3.57 | 0.12 0.08 0.22 | 0.00 0.32 | -0.77 -1.18", "O4 | 1.94 0.07 -1.38 | 0.00 -0.01 0.01 | 0.00 0.00 | -0.81 -0.81", "O5 | -1.00 2.30 0.72 | -0.01 -0.01 -0.01 | 0.00 0.00 | -1.43 -1.43", "O6 | -3.69 -2.47 0.73 | 0.00 0.00 0.00 | 0.00 0.00 | -1.42 -1.42", "O7 | 1.51 2.67 -1.92 | 0.01 -0.01 0.01 | 0.00 0.00 | -1.43 -1.44", "O8 | -3.06 0.22 -1.28 | -0.01 0.01 -0.01 | 0.00 0.00 | -1.43 -1.43", "O9 | 1.66 2.48 0.66 | 0.00 0.05 0.02 | 0.00 0.01 | -1.43 -1.42", "O10 | -1.24 2.32 -1.88 | 0.01 -0.01 0.01 | 0.00 0.00 | -1.42 -1.42", "Zr1 | 2.85 1.38 1.90 | -0.10 -0.07 0.07 | 0.00 0.00 | 2.70 2.72", "O11 | -1.13 -2.61 -1.80 | 0.00 0.00 -0.01 | 0.00 0.00 | -1.44 -1.44", "Zr2 | -0.08 -1.61 2.08 | 0.03 0.06 -0.03 | 0.00 0.01 | 2.71 2.72", "O12 | -1.46 -0.37 1.27 | -0.12 -0.05 -0.01 | 0.00 0.03 | -1.39 -1.38", "Hf1 | 0.31 1.26 4.50 | 0.07 -0.04 -0.04 | 0.00 0.00 | 2.78 2.78", "Hf2 | 3.06 -1.61 4.54 | -0.03 0.08 -0.01 | 0.00 0.01 | 2.77 2.78", "O13 | 4.35 2.28 0.68 | -0.03 -0.03 0.01 | 0.00 0.00 | -1.39 -1.39"]}, "curves_in_HSE06": {"columns": "x | Q in u½Å | the cell's energy in eV above its own minimum, of Mg_Hf–Mg_Hf(0) | of Mg_Hf–Mg_Hf(-1). Brackets mark a point that the curve leaves out, as one charge's electrons are changing their state there or before it, and a dash one that wasn't obtained.", "points": ["-0.42 | -1.47 | 2.664 | –", "-0.33 | -1.16 | 1.451 | –", "-0.24 | -0.83 | 0.632 | –", "-0.16 | -0.56 | 0.257 | (4.184)", "0.00 | 0.00 | 0.000 | (3.636)", "0.20 | 0.69 | 0.249 | 2.196", "0.40 | 1.39 | 0.778 | 1.063", "0.60 | 2.08 | 1.352 | 0.405", "0.80 | 2.78 | 1.824 | 0.088", "1.00 | 3.47 | 2.149 | 0.000", "1.24 | 4.32 | (2.417) | 0.101", "1.61 | 5.59 | (2.781) | 0.543", "2.03 | 7.04 | – | 1.348", "2.50 | 8.66 | – | 2.741"]}, "host_crystal": {"primitive_cell_Å": ["0.0000 5.0511 0.0000", "-0.0077 0.0000 5.0781", "5.2654 0.0000 -0.0080"], "supercell_matrix": [[-2, 1, -1], [1, -2, -1], [-1, -2, 1]], "nearest_image_Å": 12.5, "means_over_directions_in_r²SCAN": {"optical_permittivity": 4.88, "static_permittivity": 23.6, "mean_longitudinal_optical_phonon_meV": 83}, "masses_of_one_band_and_valley_in_HSE06": {"electron": {"density_of_states": 1.8, "harmonic_mean": 1.8}, "hole": {"density_of_states": 2.5, "harmonic_mean": 1.7}}}, "notes_on_the_results": {"notes_with_values_in_HSE06_unless_they_name_another_method": ["At the other charge's structure Mg_Hf–Mg_Hf(0) has a lower electronic state than the one whose values are given: by 0.51 eV in HSE06 (net spin 2 μB), 0.68 eV in DD-r²SCAN (net spin 2 μB), 0.99 eV in HISS (net spin 2 μB) and 0.35 eV in r²SCAN (net spin 2 μB).", "This Mg_Hf–Mg_Hf(-1) lies 0.11 eV above the lowest that was found at that charge, and so is metastable. The level between the two charges' lowest states is at 1.57 eV from the valence band's edge.", "Mg_Hf–Mg_Hf(-1) is never the lowest charge (a negative U), by at least 0.21 eV: 0 and -2 are equal at 1.36 eV from the valence band's edge.", "In DD-r²SCAN and r²SCAN the carrier changes its orbital on the defect between the minima. The curves keep to one orbital, so barriers beyond that change are less sure.", "In r²SCAN the relaxation energy of Mg_Hf–Mg_Hf(0) is from a calculated point that the curves leave out, where the carrier has partly spread. The extended curve passes above it, at 2.02 eV, since the spreading lowers that point and the extension can overshoot, so the hole's barrier is rough."]}, "run_times": ["HSE06 relaxation and search for lower electronic states in our DFT code, 4 runs (144 atoms): 28 to 54 s each on one H100.", "HSE06 in our DFT code: both charges' relaxations, the points of both curves, and the searches for lower electronic states (144 atoms): 324 s on one H100.", "HSE06 relaxation of the perfect supercell, and band edges in the primitive cell, in our DFT code (144 atoms): 24 s on one H200.", "HSE06 electron–phonon couplings with the band edges in our DFT code (144 atoms): 70 s on one H100.", "DD-r²SCAN in our DFT code: both charges' relaxations, the points of both curves, and the searches for lower electronic states (144 atoms): 363 s on one H100.", "DD-r²SCAN relaxation of the perfect supercell, and band edges in the primitive cell, in our DFT code (144 atoms): 24 s on one H200.", "HISS in our DFT code: both charges' relaxations, the points of both curves, and the searches for lower electronic states (144 atoms): 310 s on one H100.", "HISS relaxation of the perfect supercell, and band edges in the primitive cell, in our DFT code (144 atoms): 34 s on one H200.", "r²SCAN in our DFT code: both charges' relaxations, the points of both curves, and the searches for lower electronic states (144 atoms): 1,338 s on 32 vCPUs (AMD EPYC 9755).", "r²SCAN relaxation of the perfect supercell, and band edges in the primitive cell, in our DFT code (144 atoms): 17 s on 32 vCPUs (AMD EPYC)."]}